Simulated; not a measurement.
{"formula": "SrCoF6", "space_group": "R-3", "property": "magnetic ground state among collinear orders", "method": {"name": "r²SCAN+U (U = 2.3 eV on Co)", "program": "dft", "known_error": "On oxides and halides with a U in our tests, it told rightly whether a magnet has a net moment or is an antiferromagnet in 158 of 184, missed measured ordered moments by 0.3 μB on average, and gave an order to 10 of 11 that really have none. Its competing phases and elements may have used any of our builds. Put on one zero, their energies agreed within 0.13 meV per atom in nine of ten, but about one magnetic run in fifty ended in another state."}, "notes": ["The moments are spins alone, and a site's is that within a sphere whose radius is about 0.4 of its atom's shortest bond.", "In our tests on five chlorides and bromides, the gap in r²SCAN with a U was up to 1.5 eV too narrow. We have tested no fluoride, whose gap may be several eV too narrow."], "caution": "Some of these results are doubtful; see the notes after them.", "structure": {"cell": {"a": 5.166, "c": 14.229}, "sites": [["Sr", "3a", 0, 0, 0], ["Co", "3b", 0, 0, 0.5], ["F", "18f", 0.0287, 0.4145, 0.0944]], "relaxed_in": "r²SCAN+U (U = 2.3 eV on Co)", "starting_structure": "a calculated one from the Open Quantum Materials Database"}, "values": {"magnetic_order": "ferromagnetic", "kind_of_order_is_decided_in_this_method": false, "net_moment_μB_per_formula_unit": 1.0, "magnetisation_T": 0.11, "site_moments_μB": {"Co": 0.9}, "list_of_orders": [{"order": "spins opposed in 2/3 of the Co–Co pairs at 5.17 Å and 1/3 at 5.60 Å", "energy_meV_per_magnetic_atom": -0.1}, {"order": "spins opposed in 2/3 of the Co–Co pairs at 5.17 Å and 2/3 at 5.60 Å", "energy_meV_per_magnetic_atom": -0.1}, {"order": "parallel spins", "energy_meV_per_magnetic_atom": 0}, {"order": "spins opposed in none of the Co–Co pairs at 5.17 Å and all at 5.60 Å", "energy_meV_per_magnetic_atom": 0.0}]}, "ground_state": {"method": "r²SCAN+U", "program": "dft", "energy_above_hull_meV_per_atom": 38}, "notes_on_the_results": {"notes": ["By their coarse meshes of k-points, the list's energies can be several meV off.", "The lowest orders that were compared lie within 1 meV per magnetic atom of each other, so in this method the crystal would order only below about 10 K, if at all, unless other pairs of spins couple more strongly.", "The crystal lies 38 meV per atom above another structure of this formula, one built by analogy with a form of SrNiF₆, in space group R-3m.", "The magnetic order is undecided, since the lowest states are too close to rank with confidence. One of them has opposed spins and no net moment, and the values are for another.", "No state is clearly lower than this one, of those found from nine collinear starts. The list's distances and energies, per Co, are from rougher runs with fewer k-points, on the structure relaxed from parallel spins. With the full k-points, and relaxed only where that promised a gain, the best other state lies 0.1 meV per Co lower. That is so slight that parallel spins are shown by convention. The gap depends on the order: in r²SCAN+U and on the same k-points, another state, with opposed spins and no net moment, has a gap that is 0.15 eV wider. The list leaves out the state without moments, which lies at +834.", "The electrons with a U may settle in several states, and this is the lowest that a search found in this cell. With parallel spins, the high-spin state, with moments of up to 3.4 μB, lies 60 meV per atom higher."]}}